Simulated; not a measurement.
{"formula": "TiPd2Zn", "space_group": "I4/mmm", "property": "plasma frequency and Fermi velocity", "method": {"name": "r²SCAN", "program": "The DFT code and BoltzTraP2 26.3.1", "known_error": "In our tests on 28 metals, its plasma frequencies missed the measured ones by 13% in the median and were mostly too high, most of all in the magnets Fe and FeSn, at 1.7 and 2.6 times the measured."}, "notes": ["BoltzTraP2 interpolated the bands from 851 irreducible k-points. The sums over the Fermi surface are at 300 K, without spin–orbit coupling. The plasma frequency is Drude's, unscreened. All electrons are taken to have one mean free path λ, which isn't calculated. Correlations that make electrons heavier are left out."], "caution": "The crystal's structure or ground state is in some doubt; see the notes after the results.", "structure": {"cell": {"a": 3.953, "c": 7.437}, "sites": [["Ti", "2a", 0, 0, 0], ["Pd", "4d", 0, 0.5, 0.25], ["Zn", "2b", 0, 0, 0.5]], "relaxed_in": "r²SCAN", "starting_structure": "a calculated one from the Alexandria database"}, "values": {"plasma_frequency_eV": 1.76, "rms_fermi_velocity_1e5_m_per_s": 2.47, "resistivity_times_mean_free_path_1e-16_ohm_m2": 53.3, "lowest_plasma_frequency_eV": 1.68, "highest_plasma_frequency_eV": 1.8, "resistivity_times_mean_free_path_along_best_axis_1e-16_ohm_m2": 43.2, "resistivity_times_mean_free_path_along_worst_axis_1e-16_ohm_m2": 60.4}, "ground_state": {"method": "r²SCAN", "program": "dft", "energy_above_hull_meV_per_atom": 0, "magnetic_order": "none"}, "notes_on_the_results": {"notes": ["The plasma frequency is 1.80 eV in the ab plane and 1.68 along c, with a root mean square of 1.76. On their own k-mesh, these sums have 0.28 states per eV and atom at the Fermi level.", "The resistivity times λ is 60.4 × 10⁻¹⁶ Ω m² in the ab plane and 43.2 along c, with a harmonic mean of 53.3.", "The remaining notes are on the crystal's structure and ground state.", "Learned potentials relaxed some other structures of this formula and put them higher, and DFT didn't calculate them, so one may still be lower."]}, "run_times": {"this_property": ["r²SCAN single point with band energies, 5 runs (4 atoms, 800 k-points): from 6 s (bands at 163 k-points) to 25 s (bands at 851 k-points) on 4 vCPUs (AMD EPYC), summing to 62 s.", "BoltzTraP2, band interpolation and Boltzmann transport, 3 runs (4 atoms, 5 bands): from 8 s (163 irreducible k-points) to 13 s (851 irreducible k-points) on 4 vCPUs (AMD EPYC), summing to 29 s.", "Together these used 6.1 vCPU-minutes."]}}